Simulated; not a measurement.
{"formula": "Ca2IrSi3", "space_group": "Fmmm", "property": "optical response and colour of a metal", "method": {"name": "r²SCAN", "program": "dft", "known_error": "In our tests on 21 metals, its reflectance near 633 nm missed the measured one by 4 percentage points in the median, but by 19 to 28 in copper, TiN and AuAl₂, and in an earlier test by 38 in VN."}, "notes": ["The spectrum is that of independent particles, without local fields or spin–orbit coupling. The free electrons' damping isn't calculated, but taken as 0.1 eV. The transitions between bands are smeared by 0.1 eV, and their lifetimes, which would smooth peaks and dips, are left out.", "A reflectance is a flat surface's at normal incidence, and the colour is that of its mirror reflection in daylight. They and ε are means over polarisations. The film is free-standing and has that mean ε, and the sunlight is AM1.5G. The sphere is far smaller than the wavelength, and a value for a range is a mean over photon energy. The dip is the lowest clear local minimum from 390 to 750 nm, and its place is only rough.", "The lowest plasmon is taken as the first energy at which ε₁ rises through zero with an ε₂ under 2, or under 5 if that zero is sharp. The strongest peak of energy loss can lie far higher. Over 8 eV ε₁ often grazes zero, so the plasmon can be many eV wide, and another zero could have counted. Its energy hasn't been tested against measurement."], "values": {"unscreened_plasma_energy_of_free_electrons_eV": 3.53, "least_unscreened_plasma_energy_over_polarisations_eV": 1.62, "polarisation_of_plasmon_and_onset": "along a", "lowest_plasmon_eV": 14.47, "interband_onset_eV": null, "reflectance_percent": {"450 nm": 37, "550 nm": 45, "633 nm": 47, "650 nm": 48}, "permittivity_at_633_nm": {"ε1": 0.34, "ε2": 10}, "dip_in_reflectance": {"wavelength_nm": 480, "reflectance_percent": 35}, "interband_ε2": {"0.5 eV": 46, "0.75 eV": 54, "1 eV": 22, "1.25 eV": 16, "1.5 eV": 13, "2 eV": 9.9, "3 eV": 11, "5 eV": 5.4}, "colour_CIELAB": {"L*": 72, "a*": 2, "b*": 8, "C*": 8}, "sunlight_absorbed_by_an_opaque_piece_percent": 50, "daylight_through_a_10_nm_film_percent": 44, "width_of_hyperbolic_range_eV": 0.01, "absorption_of_a_small_sphere_in_water_um2_per_um3": {"400 to 700 nm": 18, "700 to 1350 nm": 5.3}, "mean_interband_ε2_from_800_to_2500_nm": 29}, "structure": {"cell": {"a": 8.12, "b": 8.768, "c": 14.058}, "sites": [["Ca", "8f", 0.25, 0.25, 0.25], ["Ca", "8h", 0, 0.2424, 0], ["Ir", "8i", 0, 0, 0.1662], ["Si", "8i", 0, 0, 0.3299], ["Si", "16n", 0.2467, 0, 0.0848]], "relaxed_in": "r²SCAN", "starting_structure": "a calculated one from the Alexandria database"}, "ground_state": {"method": "r²SCAN", "program": "dft", "energy_above_hull_meV_per_atom": 76, "magnetic_order": "none"}, "notes_on_the_results": {"notes": ["The free electrons' plasma energy is 3.53 eV (4.2 along a, 1.6 along b and 4.1 along c). The plasmon is given for light polarised along a, where the crystal conducts best. That polarisation's ε₁ first rises through zero at 2.41 eV, but with an ε₂ of 6.9 that is too damped to count as a plasmon. The lowest zero that is sharp, or has little loss, is the plasmon at 14.47 eV.", "Up to 8 eV, the mean ε₂ of the transitions between bands has local peaks of 56 at 0.6 eV, 12 at 3.5 eV and 7.2 at 6.1 eV. For light polarised along a, the ε₂ of the transitions between bands is already over 1 at 0.3 eV, the lowest energy that is looked at, so no onset is given. A clear window, in which it stays under 1 just above the plasmon, is looked for only where the plasmon lies under 5 eV.", "At 633 nm, by axis, ε is −4.7 + 10i along a, 10 + 6.5i along b and −4.5 + 13i along c. Depending on the polarisation, it reflects 54% along a, 32% along b and 55% along c, a contrast of 23 points.", "Between 0.5 and 5 eV, a small sphere of it in water absorbs with its most prominent peak at 2.41 eV, where its cross-section for each volume is 23 μm² per μm³ and ε is −2.9 + 8.3i for the polarisation that absorbs most. By 5 eV that cross-section has risen further, to 77. The sphere's plasmon needs ε₁ near −3.5 and a small ε₂.", "From 3.46 eV to 5.58 eV, ε₁ is negative for one polarisation and positive for another, and that is the widest of several such stretches. But to count as hyperbolic it has to be larger in size than ε₂ in both, and no such range is 0.05 eV wide. Within that stretch it comes nearest at 3.99 eV, where ε is −2.3 + 10i along a, 3.7 + 6.5i along b and −5.0 + 8.8i along c."]}, "run_times": {"this_property": ["r²SCAN single point with independent-particle optics (12 atoms, 243 k-points, 153 bands, k·p interpolation between the k-points): 2.6 min on 4 vCPUs (AMD EPYC)."]}}